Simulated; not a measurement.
{"formula": "LaCu4Ga6", "space_group": "P-6m2", "property": "relaxed structure and formation energy", "method": {"name": "r²SCAN", "program": "dft", "known_error": "On alloys and other crystals with few anions or none in our tests, it missed measured formation enthalpies by 0.05 eV per atom and volumes by 1.5% on average. Its competing phases and elements may have used any of our builds. Put on one zero, their energies agreed within 0.13 meV per atom in nine of ten, but about one magnetic run in fifty ended in another state."}, "notes": ["A learned potential took the relaxation's first steps, and DFT finished it. No distortion of lower symmetry was looked for, except any that an order of spins or orbitals brings, so the crystal may be unstable against one.", "The hull is built from a list of measured and predicted phases of these elements, in the same method. Most of those were relaxed by a learned potential and then loosely by DFT, which in a few left the potential's cell as it was.", "In our tests the cohesive energies of 22 transition metals missed by 0.4 eV per atom on average, and a compound carries its elements' errors in proportion.", "The states at the Fermi level are averaged over about 0.1 eV.", "A label such as Cu1 counts that element's sites, in the structure's order.", "The formation energy is relative to double hcp La, fcc Cu and α-Ga.", "Our list of phases has no other structure of this formula, so none was compared."], "structure": {"cell": {"a": 7.061, "c": 4.077}, "sites": [["La", "1a", 0, 0, 0], ["Cu", "1c", "1/3", "2/3", 0], ["Cu", "3k", 0.7886, 0.2114, 0.5], ["Ga", "3j", 0.536, 0.464, 0], ["Ga", "3k", 0.2003, 0.7997, 0.5]], "relaxed_in": "r²SCAN", "before_relaxation": {"source": "a calculated one from the Alexandria database", "space_group": "P-6m2", "cell": {"a": 7.12, "c": 4.15}, "sites": [["La", "1a", 0, 0, 0], ["Cu", "1c", "1/3", "2/3", 0], ["Cu", "3k", 0.789, 0.211, 0.5], ["Ga", "3j", 0.5359, 0.4641, 0], ["Ga", "3k", 0.1995, 0.8005, 0.5]]}}, "values": {"formation_energy_eV_per_atom": -0.289, "energy_above_hull_meV_per_atom": 55, "cohesive_energy_eV_per_atom": 3.61, "band_gap_eV": 0.0, "states_at_fermi_level_per_eV_per_atom": 0.33, "unenhanced_sommerfeld_coefficient_mJ_per_K2_per_mol_of_atoms": 0.77, "density_g_per_cm3": 7.66, "volume_Å3_per_atom": 16.0, "magnetic_order": "none", "dimensions_of_bonding": 3, "is_polar": false, "nearest_neighbours_Å": {"Cu–Ga": 2.48, "La–Ga": 3.19}, "neighbours": {"La": "12 Ga (6 at 3.19 and 6 at 3.56 Å) and 6 Cu at 3.29 Å", "Cu1": "9 Ga (3 at 2.48 and 6 at 2.61 Å)", "Cu2": "6 Ga (2 at 2.52 and 4 at 2.56 Å), 2 Cu at 2.58 Å and 2 La at 3.29 Å", "Ga1": "5 Cu (1 at 2.48 and 4 at 2.56 Å), 6 Ga (2 at 2.77 and 4 at 2.99 Å) and 2 La at 3.56 Å", "Ga2": "4 Cu (2 at 2.52 and 2 at 2.61 Å), 6 Ga (2 at 2.82 and 4 at 2.99 Å) and 2 La at 3.19 Å"}, "lowest_mixture_of_other_formulas": [{"formula": "LaCuGa6", "space_group": "P4/mmm", "share_of_atoms": 0.404, "formation_energy_eV_per_atom": -0.433, "structure_is_from": "Alexandria"}, {"formula": "Cu9Ga4", "space_group": "P-43m", "share_of_atoms": 0.394, "formation_energy_eV_per_atom": -0.118, "structure_is_from": "the Materials Project"}, {"formula": "LaCuGa3", "space_group": "I4mm", "share_of_atoms": 0.202, "formation_energy_eV_per_atom": -0.608}], "energy_above_that_mixture_meV_per_atom": 55}, "notes_on_the_results": {"notes": ["The relaxed crystal is itself among the listed phases, one from Alexandria.", "No lower state came from starting with parallel spins."]}, "run_times": {"relaxation_and_ground_state": ["The learned potential PET-MAD, first guess at the structure, which DFT may not use (11 atoms): 17 s on 4 vCPUs (AMD EPYC).", "r²SCAN single point, 5 runs (11 atoms): from 9 s (225 k-points, light settings) to 22 s (588 k-points) on 4 vCPUs (AMD EPYC), summing to 89 s.", "r²SCAN relaxation (11 atoms, 243 k-points, 4 steps): 21 s on 4 vCPUs (AMD EPYC).", "r²SCAN relaxation (11 atoms, 588 k-points, 4 steps): 12 s on 16 vCPUs (AMD EPYC).", "r²SCAN single point with band energies (11 atoms, 360 k-points, bands at 134 k-points): 12 s on 16 vCPUs (AMD EPYC).", "Together these used 15 vCPU-minutes."]}}